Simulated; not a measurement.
{"material": "ZrO2 with Ce on 6.25% of the cation sites, as a (111) film at 0% biaxial strain", "wanted": "its permittivity, stiffness and piezoelectric constants", "series": ["Fluorite oxides with 2 Ce on cation sites, in a cell of 32 formula units, as a (111) film at 0% strain: the host changes", "ZrO2 with 2 X on cation sites, in a cell of 32 formula units, as a (111) film at 0% strain: the element X changes", "ZrO2 with n Ce on cation sites, in a cell of 32 formula units, as a (111) film at 0% strain: the number n changes", "ZrO2 with 2 Ce on cation sites, in a cell of 32 formula units, as a (111) film: the strain changes"], "method": "Plane-wave PAW DFT in our DFT code, at 0 K, in a neutral periodic cell of 32 formula units, Zr30Ce2O64, with a smooth cutoff centred at 570 eV (510 in HSE06). Structures were searched with the learned potential PET-MAD, and relaxed on the forces of r²SCAN+rVV10. The cations are in one fixed quasi-random arrangement. The search for the tetragonal phase leans against forms in which Hf and Zr lose their eighth bond, so such a form can lie lower. The film is a bulk cell with no surfaces, whose plane is held at this strain from the same composition's stress-free polar phase (positive is tensile). It can stretch and shear out of that plane. The other phases are clamped to that plane, each in the lowest of the orientations that fit it best. One that wasn't found may last in an orientation that fits less well. Values in r²SCAN, PBEsol and LDA are each relaxed again in that functional, on its own lattice. Gaps are between the last filled and the first empty level on four k-points that include Γ, after a search for lower electronic states, and HSE06's are on the r²SCAN+rVV10 structures. Optical permittivities and Born charges are by perturbation theory, on k-points that our DFT code refines. The ions' harmonic response, the stiffness and the Berry phases are by finite differences on the k-point (¼, ¼, ¼).", "definitions": "Permittivities are relative and at fixed strain, stiffnesses are at fixed field, and piezoelectric constants are the proper ones. All are those of one domain, with no part from moving walls, hopping defects or a change of phase. Axes 1, 2 and 3 are x, y and z, which lie along or near each cell's a, b and c. In the polar phase a is the long axis, and c points along the polarisation as counted from the fluorite structure. The tetragonal phase has a cell like the fluorite's, and its fourfold axis is that of its largest shift, which is usually a. d33f is along the normal of the film, with the plane across it clamped. A mean is a third of the trace. Stiffnesses are the slopes of the stress in the strained state, and C13 is that of σ3. The effective polar frequency is that at which one vibration with all the Born charges' strength would give the ions' part of the permittivity. The shifts are means along axis 3, for a field or a strain along it, and linearity is tested only there. Coordinations are Hoppe's effective ones.", "known_errors": ["Mean errors of r²SCAN+rVV10 against measurements at room temperature, with marks that were set beforehand: monoclinic and polar fluorites' static permittivity, 17% on 4 values (mark 25%); bulk yttria-stabilised zirconia's static permittivity, 21% on 4 values (mark 20%) and 44% on 1 change with doping, which misses; doped tetragonal and cubic films' static permittivity, 41% on 6 values (mark 25%), which misses; yttria-stabilised zirconia's optical permittivity, 9% on 1 value (mark 10%).", "For HfO2 and its alloys alone, the sizes were off by these amounts: static permittivity −31 to +145% (8 values).", "For ZrO2 and its alloys alone, the sizes were off by these amounts: static permittivity −11 to +27% (6 values); optical permittivity +9% (1 value).", "Laboratories differ by up to about half on these permittivities. Stiffnesses, piezoelectric constants, strained films and uncompensated vacancies weren't checked against measurements.", "Against denser k-meshes, in one or two doped cells, the semilocal permittivities, stiffnesses and e33 moved by 0.2% at most, and the shears' e by under 2%, but the one k-point splits tetragonal HfO2's two equal principal values by up to 6%.", "In 16 polar cells VASP, along our DFT code's patterns of shifts, differed on average by 2.9% in the ions' part of ε33, 3.7% in e33 and 0.6% in C33.", "In 3 doped hafnias, the standard deviation between two or three quasi-random arrangements was 0 to 2% in the monoclinic phase's mean static permittivity, 1 to 5% in the polar one's, 18 to 39% in the tetragonal one's and 7 to 43% in e33.", "In 5 doped zirconias, the standard deviation between two or three quasi-random arrangements was 0 to 1% in the monoclinic phase's mean static permittivity, 1 to 10% in the polar one's, 2 to 7% in the tetragonal one's and 3 to 32% in e33."], "phases": {"polar orthorhombic (Pca2₁)": {"mean_static_permittivity": {"r²SCAN+rVV10": 26.4, "r²SCAN": 27.3, "PBEsol": 27.9, "LDA": 26.0}, "static_permittivity_normal_to_the_film": {"r²SCAN+rVV10": 26.5, "r²SCAN": 27.5, "PBEsol": 28.0, "LDA": 26.1}, "static_permittivity_11_22_33": {"r²SCAN+rVV10": [22.4, 28.1, 28.8], "r²SCAN": [22.9, 29.3, 29.7], "PBEsol": [23.7, 30.1, 29.7], "LDA": [22.3, 28.0, 27.9]}, "mean_optical_permittivity": {"r²SCAN+rVV10": 5.19, "r²SCAN": 5.16, "PBEsol": 5.68, "LDA": 5.66}, "e33_C_per_m2": {"r²SCAN+rVV10": -1.72, "r²SCAN": -1.52, "PBEsol": -1.61, "LDA": -1.84}, "e31_C_per_m2": {"r²SCAN+rVV10": -1.63, "r²SCAN": -1.9, "PBEsol": -1.49, "LDA": -1.11}, "e32_C_per_m2": {"r²SCAN+rVV10": -1.9, "r²SCAN": -1.88, "PBEsol": -1.77, "LDA": -1.69}, "e15_C_per_m2": {"r²SCAN+rVV10": -0.21, "r²SCAN": -0.26, "PBEsol": -0.21, "LDA": -0.12}, "e24_C_per_m2": {"r²SCAN+rVV10": 0.74, "r²SCAN": 0.74, "PBEsol": 0.78, "LDA": 0.79}, "d33f_pm_per_V": {"r²SCAN+rVV10": -2.9, "r²SCAN": -3.14, "PBEsol": -2.68, "LDA": -2.28}, "C11_C22_C33_GPa": {"r²SCAN+rVV10": [362, 382, 369], "r²SCAN": [340, 381, 374], "PBEsol": [352, 371, 360], "LDA": [388, 390, 371]}, "C23_C13_C12_GPa": {"r²SCAN+rVV10": [128, 111, 145], "r²SCAN": [128, 103, 134], "PBEsol": [128, 113, 144], "LDA": [136, 131, 164]}, "C44_C55_C66_GPa": {"r²SCAN+rVV10": [85, 84, 119], "r²SCAN": [83, 78, 113], "PBEsol": [79, 78, 113], "LDA": [83, 87, 123]}, "gap_eV": {"r²SCAN+rVV10": 2.36, "r²SCAN": 2.32, "PBEsol": 2.08, "LDA": 2.15, "HSE06": 3.97}, "lattice_constants_A": {"r²SCAN+rVV10": [5.285, 5.092, 5.114], "r²SCAN": [5.302, 5.102, 5.128], "PBEsol": [5.27, 5.081, 5.102], "LDA": [5.225, 5.048, 5.063]}, "what_explains_them_in_r²SCAN+rVV10": {"volume_per_cation_site_A3": 34.41, "density_g_per_cm3": 6.095, "by_element": {"Ce": {"coordination": 6.7, "bond_A": 2.266, "bader_charge_e": 2.41, "mean_born_charge_e": 5.54, "shift_against_O_pm_per_MV_per_cm": 1.24, "shift_against_O_pm_per_percent_of_strain": -1.86}, "Zr": {"coordination": 6.7, "bond_A": 2.149, "bader_charge_e": 2.69, "mean_born_charge_e": 5.41, "shift_against_O_pm_per_MV_per_cm": 0.96, "shift_against_O_pm_per_percent_of_strain": -1.21}, "O": {"coordination": 3.4, "bond_A": 2.153, "bader_charge_e": -1.34, "mean_born_charge_e": -2.71}}, "mean_stress_in_the_plane_GPa": 0.3, "anions'_mean_polar_shift_A": 0.278, "effective_polar_frequency_per_cm": 297, "ions'_part_of_the_permittivity_33": {"linear": 23.7, "between fields of ±1 MV/cm": 23.7}, "with_the_ions_clamped": {"e33_C_per_m2": 0.66, "C33_GPa": 416}, "ions'_part_of_e33_C_per_m2": {"linear": -2.38, "between strains of ±0.5%": -2.38}}}, "tetragonal (P4₂/nmc)": {"orientation": "It has its fourfold axis at about 55° to the film's normal.", "mean_static_permittivity": {"r²SCAN+rVV10": 48.0, "r²SCAN": 55.7, "PBEsol": 50.5, "LDA": 40.2}, "static_permittivity_normal_to_the_film": {"r²SCAN+rVV10": 48.3, "r²SCAN": 56.0, "PBEsol": 50.1, "LDA": 39.2}, "static_permittivity's_principal_values": {"r²SCAN+rVV10": [19.4, 60.4, 64.1], "r²SCAN": [19.2, 72.6, 75.3], "PBEsol": [20.9, 63.8, 66.8], "LDA": [21.5, 48.3, 50.9]}, "mean_optical_permittivity": {"r²SCAN+rVV10": 5.23, "r²SCAN": 5.2, "PBEsol": 5.74, "LDA": 5.74}, "gap_eV": {"r²SCAN+rVV10": 2.74, "r²SCAN": 2.69, "PBEsol": 2.46, "LDA": 2.55, "HSE06": 4.28}, "lattice_constants_A": {"r²SCAN+rVV10": [5.23, 5.103, 5.108], "r²SCAN": [5.253, 5.114, 5.118], "PBEsol": [5.207, 5.09, 5.095], "LDA": [5.147, 5.054, 5.059]}, "share_of_Hf_and_Zr_with_eight_bonds_of_those_that_vacancies_allow": {"r²SCAN+rVV10": 1.0, "r²SCAN": 1.0, "PBEsol": 1.0, "LDA": 1.0}, "what_explains_them_in_r²SCAN+rVV10": {"angles_deg": [89.9, 90.7, 90.5], "volume_per_cation_site_A3": 34.07, "density_g_per_cm3": 6.154, "by_element": {"Ce": {"coordination": 7.5, "bond_A": 2.293, "bader_charge_e": 2.42, "mean_born_charge_e": 5.42, "shift_against_O_pm_per_MV_per_cm": 1.46}, "Zr": {"coordination": 6.6, "bond_A": 2.157, "bader_charge_e": 2.7, "mean_born_charge_e": 5.47, "shift_against_O_pm_per_MV_per_cm": 2.3}, "O": {"coordination": 3.3, "bond_A": 2.165, "bader_charge_e": -1.34, "mean_born_charge_e": -2.74}}, "mean_stress_in_the_plane_GPa": 0.5, "anions'_mean_tetragonal_shift_along_a_b_c_A": [0.26, 0.0, 0.03], "effective_polar_frequency_per_cm": 211, "ions'_part_of_the_permittivity_33": {"linear": 56.4, "between fields of ±1 MV/cm": 56.3}}}, "monoclinic (P2₁/c)": {"not_found": "It relaxed to a structure nearer to the polar phase. It ended 0.35 Å rms from the pure polar phase, with 8 atoms over 0.7 Å from its sites, and 46% of the way to the monoclinic phase."}}, "r²SCAN+rVV10_structure_of_the_polar_phase": {"cell_A": [[10.571, 0.008, 0.008], [-0.006, 10.183, 0.008], [-0.006, 0.008, 10.228]], "fractional_positions": {"Ce": "0.9899 0.9989 0.9943; 0.7594 0.4973 0.7454", "Zr": "0.9852 0.9907 0.5005; 0.0170 0.7563 0.7475; 0.0164 0.7573 0.2489; 0.9856 0.4903 0.0024; 0.9870 0.4909 0.4966; 0.0161 0.2612 0.7489; 0.0149 0.2605 0.2539; 0.7617 0.9908 0.7468; 0.7659 0.9905 0.2520; 0.7346 0.7614 0.0049; 0.7343 0.7603 0.4977; 0.7654 0.4920 0.2495; 0.7327 0.2598 0.0001; 0.7339 0.2538 0.4965; 0.4839 0.9925 0.0021; 0.4834 0.9899 0.5003; 0.5138 0.7602 0.7532; 0.5148 0.7580 0.2500; 0.4848 0.4921 0.0017; 0.4846 0.4895 0.5005; 0.5129 0.2541 0.7501; 0.5150 0.2577 0.2501; 0.2651 0.9900 0.7507; 0.2656 0.9915 0.2514; 0.2370 0.7546 0.0001; 0.2349 0.7572 0.4999; 0.2664 0.4907 0.7500; 0.2665 0.4918 0.2524; 0.2360 0.2619 0.0026; 0.2351 0.2562 0.5003", "O": "0.8627 0.8551 0.8713; 0.8842 0.8540 0.6234; 0.8667 0.8559 0.3751; 0.8798 0.8519 0.1286; 0.9381 0.5923 0.8234; 0.8238 0.5931 0.5561; 0.9366 0.5874 0.3142; 0.8156 0.5891 0.0671; 0.8716 0.3488 0.8782; 0.8863 0.3532 0.6196; 0.8649 0.3564 0.3741; 0.8843 0.3578 0.1269; 0.9276 0.0909 0.8023; 0.8132 0.0849 0.5621; 0.9338 0.0904 0.3193; 0.8122 0.0948 0.0752; 0.6138 0.8982 0.8759; 0.6320 0.8895 0.6245; 0.6151 0.8922 0.3756; 0.6333 0.8956 0.1266; 0.6790 0.6692 0.8292; 0.5752 0.6493 0.5808; 0.6837 0.6601 0.3200; 0.5671 0.6591 0.0736; 0.6085 0.3866 0.8777; 0.6287 0.3829 0.6189; 0.6154 0.3929 0.3728; 0.6344 0.3940 0.1246; 0.6817 0.1584 0.8203; 0.5669 0.1525 0.5726; 0.6814 0.1582 0.3199; 0.5643 0.1602 0.0712; 0.3665 0.8558 0.8751; 0.3841 0.8548 0.6244; 0.3649 0.8557 0.3745; 0.3865 0.8569 0.1247; 0.4345 0.5900 0.8231; 0.3198 0.5906 0.5710; 0.4341 0.5913 0.3234; 0.3188 0.5905 0.0737; 0.3636 0.3558 0.8741; 0.3838 0.3546 0.6243; 0.3659 0.3557 0.3748; 0.3847 0.3569 0.1251; 0.4289 0.0904 0.8225; 0.3168 0.0901 0.5736; 0.4328 0.0905 0.3224; 0.3147 0.0912 0.0725; 0.1217 0.8847 0.8690; 0.1348 0.8928 0.6228; 0.1151 0.8923 0.3746; 0.1413 0.8867 0.1277; 0.1857 0.6558 0.8202; 0.0697 0.6567 0.5713; 0.1834 0.6572 0.3230; 0.0674 0.6598 0.0691; 0.1176 0.3931 0.8755; 0.1354 0.3918 0.6252; 0.1175 0.3924 0.3757; 0.1357 0.3987 0.1266; 0.1748 0.1508 0.8305; 0.0676 0.1585 0.5699; 0.1832 0.1580 0.3230; 0.0695 0.1714 0.0784"}}, "run_times": ["one phase's search with PET-MAD, and its r²SCAN+rVV10 relaxations in our DFT code, 6 runs (96 atoms): 202 to 366 s each on 4 vCPUs (AMD EPYC).", "one phase's r²SCAN+rVV10 relaxations in our DFT code as a clamped film, with starts and steps from PET-MAD, 3 runs (96 atoms): 137 to 717 s each on 8 vCPUs (AMD EPYC, Intel Xeon).", "r²SCAN+rVV10 relaxations and responses to fields and strains, for 2 phases, in our DFT code (96 atoms): 2,613 s on 16 vCPUs (Intel Xeon).", "the phases relaxed again in r²SCAN, in our DFT code, with steps from PET-MAD (96 atoms): 576 s on 8 vCPUs (Intel Xeon).", "r²SCAN relaxations and responses to fields and strains, for 2 phases, in our DFT code (96 atoms): 1,376 s on 16 vCPUs (AMD EPYC).", "the phases relaxed again in PBEsol, in our DFT code, with steps from PET-MAD (96 atoms): 199 s on 8 vCPUs (Intel Xeon).", "PBEsol relaxations and responses to fields and strains, for 2 phases, in our DFT code (96 atoms): 921 s on 16 vCPUs (AMD EPYC).", "the phases relaxed again in LDA, in our DFT code, with steps from PET-MAD (96 atoms): 223 s on 8 vCPUs (Intel Xeon).", "LDA relaxations and responses to fields and strains, for 2 phases, in our DFT code (96 atoms): 1,503 s on 16 vCPUs (AMD EPYC).", "HSE06 single points in our DFT code, with a search for lower electronic states (96 atoms): 1,218 s on 16 vCPUs (Intel Xeon)."]}